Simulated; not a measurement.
{"formula": "Ba4Zr3O10", "space_group": "I4/mmm", "property": "large polarons", "method": {"name": "r²SCAN, by Fröhlich's model and Feynman's solution of it, from the band masses, the Born charges and the vibrations at Γ", "program": "dft", "known_error": "In our tests on six simple semiconductors and halides, the electrons' coupling lay within 20% of the value that follows from measurements in five (listed by Devreese, arXiv:cond-mat/0004497) and was half of it in CuCl (whose measured phonon we took from memory), and holes, edges of d or f bands and compounds of Pb, Bi or Po weren't tested."}, "notes": ["Masses are in electron masses, at the polar phonons' energy from each band edge, and α is the Fröhlich coupling. The model leaves out short-range forces, which can trap a carrier whatever its α.", "Here k is in the reciprocal vectors of the cell that is given.", "The remaining notes are on the crystal's structure and ground state.", "The gap in r²SCAN is typically 20 to 30% too narrow, by our tests."], "structure": {"cell": {"a": 4.204, "c": 30.258}, "sites": [["Ba", "4e", 0, 0, 0.2963], ["Ba", "4e", 0, 0, 0.4311], ["Zr", "2a", 0, 0, 0], ["Zr", "4e", 0, 0, 0.1399], ["O", "4c", 0, 0.5, 0], ["O", "4e", 0, 0, 0.0695], ["O", "4e", 0, 0, 0.2089], ["O", "8g", 0, 0.5, 0.139]], "relaxed_in": "r²SCAN", "starting_structure": "a calculated one from the Alexandria database"}, "values": {"electron_frohlich_coupling": 2.63, "electron_polaron_binding_meV": 180, "electron_polaron_mass_m_e": 1.2, "hole_frohlich_coupling": null, "hole_polaron_binding_meV": null, "hole_polaron_mass_m_e": null, "mean_longitudinal_polar_phonon_meV": 66}, "ground_state": {"method": "r²SCAN", "program": "dft", "energy_above_hull_meV_per_atom": 0, "magnetic_order": "none"}, "notes_on_the_results": {"notes": ["ε∞ is 4.33 and ε₀ is 40.9, and 1/ε∞ − 1/ε₀, as a mean over directions, is 0.206. The longitudinal polar modes that screen most lie between 47 and 84 meV.", "Electrons, at Γ: the conductivity mass is 0.57, and α uses ⟨√m⟩² = 0.77. Summed over the polar modes, α is 2.63, and with a mean phonon of 66 meV the length √(ħ/2mω) is 8.6 Å. The polaron is bound by 180 meV, and its mass is 1.2. With the band's anisotropy, the coupling adds to the polaron's mass, to first order, as α = 3.61 would in a round band. By direction and band, the masses run from about 0.37 to 18 or more, so one mass stands for them only roughly.", "Holes, at the zone-boundary point k = (0.5, 0.5, 0): the conductivity mass is 4.5, and α uses ⟨√m⟩² = 4.1, over 2 bands. Summed over the polar modes, α is 6.17, and with a mean phonon of 66 meV the length √(ħ/2mω) is 3.7 Å. The polaron is bound by 455 meV, and its mass is 48. With the band's anisotropy, the coupling adds to the polaron's mass, to first order, as α = 7.28 would in a round band. The bands' mixing, which is left out, would make the polaron heavier. By direction and band, the masses run from about 1.1 to 27 or more, so one mass stands for them only roughly. The polaron's binding and mass are unsure, since so strongly coupled a carrier may well trap itself and hop, which a large polaron's model doesn't describe. The conductivity mass and the polaron's mass are unsure, since they depend on how the band is interpolated and averaged between the calculated directions. None of these numbers for the holes counts as a value, since in some directions their band turns back short of the energy at which its mass is fitted, so that the fitted masses jump from one direction to the next, and since in r²SCAN another valley at a point near k = (0.48, 0, 0), or a flat stretch of the band, lies within 0.05 eV of their edge, and the model leaves that out.", "Each band within 0.12 eV of an edge is calculated out to 0.4 Å⁻¹ from it, and interpolated smoothly between the calculated directions. The conductivity mass is from the carriers' mean squared speed in those bands, by Boltzmann's weights. Their kT is set to two fifths of the phonons' energy, so that a parabolic band's current would be carried at that energy.", "For the coupling and the range of masses, a band is taken as a parabola in each direction, which understates α and the polaron's mass where it flattens further out. Where it doesn't reach the phonons' energy, the parabola is fitted where it comes nearest to that, and is rough. In the coupling, a split-off band counts by its Boltzmann factor at 300 K, or is left out if it's over 0.04 eV away and flat in some direction. A polaron's mass is the conductivity mass times the factor that Feynman's whole solution gives for the ellipsoid that best fits its band."]}, "run_times": {"this_property": ["r²SCAN DFPT Γ-point phonons, permittivity and Born charges with their ground state (17 atoms, 49 k-points, 128-point k-mesh for the field's response in a reduced basis): 6.0 min on 16 vCPUs (AMD EPYC).", "r²SCAN single point with band energies (17 atoms, 49 k-points, bands at 49 k-points): 9 s on 16 vCPUs (AMD EPYC).", "r²SCAN single point with band energies, 5 runs (17 atoms, 49 k-points): from 6 s (bands at 17 k-points) to 93 s (bands at 169 k-points) on 4 vCPUs, summing to 2.1 min.", "Together these used 1.8 vCPU-hours."]}}